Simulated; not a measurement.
{"film": "amorphous In₂O₃ (in cells of 150 atoms)", "defect": "one added H", "series": "Added H atoms in amorphous In₂O₃ (in cells of 150 atoms), from site to site", "method": "Plane-wave PAW DFT in our DFT code, at the one k-point (¼, ¼, ¼) and at the film's own fixed lattice. r²SCAN found the structures, with the middle of a smooth cutoff at 330 eV in the searches and then at 540 eV. HSE06, DD-PBE0 and HISS are single points at those structures, at 510 eV. DD-PBE0 has 1/ε∞ = 0.238 of exact exchange, by the film's calculated ε∞, and HISS is a double range-separated hybrid. An even number of electrons was relaxed without spin, and then tested for a lower magnetic state in r²SCAN, but in the hybrids only at saddles with a narrow gap. \"HSE06, relaxed\" is no single point, but has each structure converged again in HSE06. At each charge DFT relaxed starting structures about the site, and for a full shell that stayed there a learned potential proposed more. The lowest form at the site was taken, which needn't be the lowest in the cell. Where hops were searched, it then settled, step by step, into any lower minimum that it reaches with its electrons kept, either over less than 0.2 eV or, if that minimum is no hop away, by a way no higher than its lowest hop. Values are for the settled form unless they say otherwise. H was searched throughout one sphere, of radius 3.5 Å about an O, so its forms lie at different places. At +1 it's a hydroxyl. At −1 it was searched as H⁻ on metal, and separately as a hydroxyl beside two electrons that metals trap within 4.2 Å of the H, and a level takes the lower of those in each method unless it says otherwise. That second search mostly began by drawing two metals together as the O between them made way, or by making room for a lone pair on any Sn, Sb or Ge. It had no learned potential, hops or settling, so how fast its form arises is unknown, and charge 0 wasn't started from it. A hop moves an O or H by over 1.5 Å to another site, or changes what an H is bonded to. It keeps any trapped electrons at every minimum and saddle on its way, and in r²SCAN has a barrier back of at least 0.15 eV. Its barrier is r²SCAN's highest saddle over the start, with no zero-point energy or correction for images. Where it has several, those within 0.1 eV of that one were tested too, and some lower ones, as where its prefactor is large. Its rate adds the waiting time over any of them that lengthens the wait by a quarter or more in some method. An untested one may still be the slowest. A rate is along that one way, and counts no time in any minimum but the start. A hop's end may fall further. A single hop may be undone, so these aren't the activation energies of diffusion. Climbing-image nudged elastic bands (NEBs) ran towards the likeliest neighbouring minima. A saddle was sought at each hump, and any that converged was relaxed down both sides, until saddles, or NEBs with no hump, joined the two ends, or a few rounds had run. The lowest hops found are given, with each sort of end in turn. Rates are from harmonic transition-state theory with quantum modes and no thermal expansion, times Skodje and Truhlar's tunnelling factor for a parabolic barrier. A prefactor is one saddle's rate divided by exp(−barrier/kT), so it includes the zero-point energy, which the barrier leaves out. Every method's rate has r²SCAN's prefactor, in which any other mode within 15 cm⁻¹ of zero counts as 15. The modes are the whole cell's, at the lower cutoff. Structures and charges are r²SCAN's. A metal counts as bonded to O and to H within 2.65 and 2.45 Å for In. A bond to O is broken or made if it passes that by 0.15 Å on both sides. Coordinates are in Å from the O, the vacant site, the H or the middle of two H.", "film's_making": "The film is modelled by 6 cubic and periodic cells of 150 atoms, with no surface and no hydrogen of their own. They're fully oxidised (In at +3), so no cation dopes them, and they have no carriers. A learned potential cooled each from a melt, at 30 K/ps from 1,900 to 700 K, at no pressure. 6 more of this film's cells were dropped for beginning to crystallise. r²SCAN relaxed the cells to zero pressure, though a cube keeps a shear stress, mostly of 1 to 2 GPa, and aged them: it put a vacancy (neutral, and +2) or a proton at each O, or a hydride beside each metal atom, relaxed, undid that and relaxed again, and kept forms that were over 0.04 eV lower with no O–O or metal–metal bond. A wider search can still find lower ones. A sputtered or ALD film isn't made so, and its structure may differ.", "known_errors": "A random sample of defects was repeated, across some tens of amorphous oxides of In or Sn with various other cations. At the same structures, 55 r²SCAN barriers differed in VASP by 0.04 eV (root mean square; 5% of their mean). Against the RPA at the same structures, 227 barriers differed by 14% of their mean in r²SCAN, 8% in HSE06, 7% in DD-PBE0 and 18% in HISS (root mean squares). On average r²SCAN's were 7% lower, and HISS's 7% higher. The following tests are of the same methods in amorphous In–Ga–Zn oxides, and not in this film. At 34 sites r²SCAN's search was repeated with twice the effort and another seed. Of their 50 lowest barriers, 37 stayed within 0.05 eV. The rest moved by a median of 24%, and three several-fold, mostly as the defect began in another form. At the full cutoff and with opposite finite differences, 12 hops' r²SCAN prefactors moved by 0.08 of a decade (root mean square; 20%), but the harmonic approximation itself wasn't tested. Converged again in cells eight times as large, in r²SCAN at the lower cutoff, 61 barriers moved by 0.10 eV (root mean square; 12% of their mean), and most where the defect rearranges the film widely. Nine more had saddles whose filled level lay over r²SCAN's conduction edge or within 0.3 eV of it, and at least four of those ionised. Even with their electrons kept at the defect, the nine fell by 25% on average (17% in HSE06 at those structures), and two by over 75%. ", "lab_check": "Nothing that this method gives for defects in this film has been checked against measurements. Against six measured amorphous oxides with Sn or Mg, HSE06's gaps were on average 31% too narrow, and HISS's and DD-PBE0's 12 and 15% off (root mean squares). What follows is of the same method in oxides of In, Ga and Zn alone. We found no measurement of single hops in a film, or of H⁻'s, so only H⁺'s long-range diffusion was tested. For H⁺ in crystalline In₂O₃, HSE06's diffusivity at 450 °C was 6 times the measured one, within our bar of 30 times, but its activation energy was 44% (0.21 eV) too high, which misses our bar of 25%. In amorphous InGaZnO₄, HSE06's diffusivity (a geometric mean of eight cells) was off from four measured ones by a factor of 12 (from the logarithms' root mean square), within the bar of 30, being about 12 times too low at 100 °C and 19 times too high at 400. Its activation energy was 54% (0.44 eV) over the slope through those four, which misses the bar of 25%, and the other methods' were 46 to 68% over. The search was widened after the first comparison, in which HSE06 had a factor of 14 and 61%. The four are from one study, by way of a later paper's figure, of films rich in H whose ratio we took to be 1:1:1, and don't lie on one line: deuterium's slope up to 200 °C is 0.89 eV, and H's from 300 °C is 1.29. In crystalline ZnO, where we set no bar as measured slopes disagree, HSE06's diffusivity at 300 °C was about 85 times two measured ones, which traps may lower. Models of films' anneals and transistors' drift that were built on like calculations have missed their tests against measurements.", "cell": {"atoms": "In60 O90", "side_Å": 12.49, "film's_density_g/cm³": 7.01}, "site": "cell 1, site 113, an O that was chosen at random, apart from its cell's others", "charges": [{"charge": "+1", "start": {"hydrogen_is": "a hydroxyl", "hydrogen": [{"nearest_O_Å": 1.021, "next_O_Å": 1.56, "between_those_O_Å": 2.57, "nearest_O's_metals": "In at 2.15 Å (5 O), In at 2.16 Å (6 O), In at 2.30 Å (6 O)", "Bader_charge_e": 0.63}]}, "search": "30 relaxations at neighbouring places, 70 NEBs and 65 saddles, after pooling with another search in this cell", "hops": [{"hop": "the proton moves to another O", "saddles_on_the_way": 4, "H_moves_Å": [2.03], "film's_change": {"furthest_move": "O by 0.60 Å", "move_over_0.5_Å": "2 O", "bonds_broken": "4 In–O", "bonds_made": "3 In–O"}, "saddle": {"its_unstable_mode_moves_most": "H", "hydrogen": [{"nearest_O_Å": 1.232, "next_O_Å": 1.29, "between_those_O_Å": 2.51, "nearest_O's_metals": "In at 2.13 Å (5 O), In at 2.25 Å (6 O), In at 2.35 Å (6 O)", "Bader_charge_e": 0.6}], "atoms_within_3.5_Å_of_the_moving_H_xyz": "H 0.00 0.00 0.00; O -0.67 1.03 0.04; O 0.90 -0.92 -0.02; In 1.22 2.01 -0.11; O -1.61 -1.55 0.75; In -0.33 -2.43 -0.63; O -1.23 -1.08 -2.11; In -1.69 0.74 2.03; O 0.26 0.47 2.72; O 1.72 1.04 -1.96; O 2.74 0.69 0.74; In 2.70 -0.73 -1.15; In -0.14 0.50 -2.98; In 2.16 -0.48 2.42; In -2.67 2.03 -0.69", "imaginary_wavenumber_cm⁻¹": 1242}, "end": {"hydrogen_is": "a hydroxyl", "hydrogen": [{"nearest_O_Å": 0.968, "next_O_Å": 2.33, "between_those_O_Å": 2.59, "nearest_O's_metals": "In at 2.08 Å (5 O), In at 2.16 Å (6 O)", "Bader_charge_e": 0.56}]}, "end_over_the_start_eV": {"r²SCAN": 0.11, "HSE06": -0.02, "DD-PBE0": -0.01, "HISS": -0.18}, "barrier_eV": {"r²SCAN": 0.76, "HSE06": 0.72, "DD-PBE0": 0.73, "HISS": 0.73}, "barrier's_range_across_methods": {"eV": 0.03, "percent_of_their_mean": 4}, "zero-point_change_eV": -0.1, "rates": {"100 °C": {"prefactor_THz": 1600.0, "log10_of_the_rate_per_second": {"r²SCAN": 5.0, "HSE06": 5.4, "DD-PBE0": 5.4, "HISS": 5.4}, "range_in_decades": 0.4, "H's_rate_over_D's": 6.1}, "250 °C": {"prefactor_THz": 390.0, "log10_of_the_rate_per_second": {"r²SCAN": 7.3, "HSE06": 7.6, "DD-PBE0": 7.6, "HISS": 7.6}, "range_in_decades": 0.3, "H's_rate_over_D's": 3.0}, "400 °C": {"prefactor_THz": 220.0, "log10_of_the_rate_per_second": {"r²SCAN": 8.7, "HSE06": 8.9, "DD-PBE0": 8.9, "HISS": 8.9}, "range_in_decades": 0.2, "H's_rate_over_D's": 2.3}}}, {"hop": "the proton moves to another O", "saddles_on_the_way": 3, "at_the_highest": "H turns on its O", "H_moves_Å": [3.05], "film's_change": {"furthest_move": "In by 0.62 Å", "move_over_0.5_Å": "1 In and 1 O", "bonds_broken": "1 In–O", "bonds_made": "2 In–O"}, "saddle": {"its_unstable_mode_moves_most": "H", "hydrogen": [{"nearest_O_Å": 0.968, "next_O_Å": 2.17, "between_those_O_Å": 2.9, "nearest_O's_metals": "In at 2.19 Å (6 O), In at 2.23 Å (6 O)", "Bader_charge_e": 0.54}], "atoms_within_3.5_Å_of_the_moving_H_xyz": "H 0.00 0.00 0.00; O -0.13 -0.25 -0.92; O 0.70 -1.12 1.72; O 1.55 1.51 0.65; In -1.34 -1.12 1.51; In 1.98 0.46 -1.15; O -1.51 1.85 0.44; In -2.17 0.29 -1.49; In 0.20 3.03 -0.15; O -2.93 -0.90 0.12; In 1.59 0.63 2.56; O 0.99 2.19 -2.04; O -0.99 -3.09 0.07; O 3.27 -0.99 -0.19", "imaginary_wavenumber_cm⁻¹": 378}, "end": {"hydrogen_is": "a hydroxyl", "hydrogen": [{"nearest_O_Å": 1.035, "next_O_Å": 1.46, "between_those_O_Å": 2.49, "nearest_O's_metals": "In at 2.17 Å (5 O), In at 2.21 Å (5 O), In at 2.25 Å (6 O)", "Bader_charge_e": 0.61}]}, "end_over_the_start_eV": {"r²SCAN": 0.29, "HSE06": 0.15, "DD-PBE0": 0.17, "HISS": 0.03}, "barrier_eV": {"r²SCAN": 0.8, "HSE06": 0.72, "DD-PBE0": 0.73, "HISS": 0.64}, "barrier's_range_across_methods": {"eV": 0.16, "percent_of_their_mean": 23}, "zero-point_change_eV": 0.01, "rates": {"100 °C": {"prefactor_THz": 11.0, "log10_of_the_rate_per_second": {"r²SCAN": 2.2, "HSE06": 3.4, "DD-PBE0": 3.2, "HISS": 4.4}, "range_in_decades": 2.2, "H's_rate_over_D's": 1.1}, "250 °C": {"prefactor_THz": 14.0, "log10_of_the_rate_per_second": {"r²SCAN": 5.4, "HSE06": 6.3, "DD-PBE0": 6.2, "HISS": 7.0}, "range_in_decades": 1.6, "H's_rate_over_D's": 1.1}, "400 °C": {"prefactor_THz": 17.0, "log10_of_the_rate_per_second": {"r²SCAN": 7.2, "HSE06": 7.9, "DD-PBE0": 7.8, "HISS": 8.4}, "range_in_decades": 1.2, "H's_rate_over_D's": 1.1}}}, {"hop": "the proton moves to another O", "saddles_on_the_way": 4, "H_moves_Å": [1.93], "film's_change": {"furthest_move": "O by 0.61 Å", "move_over_0.5_Å": "3 O", "bonds_broken": "4 In–O", "bonds_made": "4 In–O"}, "saddle": {"its_unstable_mode_moves_most": "H", "hydrogen": [{"nearest_O_Å": 1.167, "next_O_Å": 1.28, "between_those_O_Å": 2.43, "nearest_O's_metals": "In at 2.13 Å (6 O), In at 2.26 Å (5 O), In at 2.32 Å (6 O)", "Bader_charge_e": 0.6}], "atoms_within_3.5_Å_of_the_moving_H_xyz": "H 0.00 0.00 0.00; O 0.24 -0.28 1.11; O -0.52 0.41 -1.10; In -1.89 -0.21 1.02; In 1.37 1.30 -1.50; O 1.07 2.49 0.25; O -1.48 -2.30 -0.40; O 2.73 -0.11 -0.56; In 2.19 -1.52 0.96; In 1.21 1.51 2.08; O 1.62 -2.46 -0.97; In -2.34 1.31 -1.74; O -1.99 2.76 -0.02; O -3.42 0.01 -0.41", "imaginary_wavenumber_cm⁻¹": 812}, "end": {"hydrogen_is": "a hydroxyl", "hydrogen": [{"nearest_O_Å": 0.98, "next_O_Å": 2.16, "between_those_O_Å": 2.79, "nearest_O's_metals": "In at 2.26 Å (5 O), In at 2.28 Å (6 O), In at 2.44 Å (7 O)", "Bader_charge_e": 0.57}]}, "end_over_the_start_eV": {"r²SCAN": 0.59, "HSE06": 0.43, "DD-PBE0": 0.45, "HISS": 0.28}, "barrier_eV": {"r²SCAN": 0.94, "HSE06": 0.88, "DD-PBE0": 0.89, "HISS": 0.86}, "barrier's_range_across_methods": {"eV": 0.08, "percent_of_their_mean": 9}, "zero-point_change_eV": -0.09, "rates": {"100 °C": {"prefactor_THz": 690.0, "log10_of_the_rate_per_second": {"r²SCAN": 2.1, "HSE06": 3.0, "DD-PBE0": 2.8, "HISS": 3.2}, "range_in_decades": 1.0, "H's_rate_over_D's": 3.6}, "250 °C": {"prefactor_THz": 280.0, "log10_of_the_rate_per_second": {"r²SCAN": 5.4, "HSE06": 6.0, "DD-PBE0": 5.9, "HISS": 6.1}, "range_in_decades": 0.7, "H's_rate_over_D's": 2.4}, "400 °C": {"prefactor_THz": 180.0, "log10_of_the_rate_per_second": {"r²SCAN": 7.2, "HSE06": 7.7, "DD-PBE0": 7.6, "HISS": 7.8}, "range_in_decades": 0.6, "H's_rate_over_D's": 2.0}}}, {"hop": "the proton moves to another O", "saddles_on_the_way": 1, "H_moves_Å": [2.91], "film's_change": {"furthest_move": "O by 0.86 Å", "move_over_0.5_Å": "1 O", "bonds_broken": "3 In–O", "bonds_made": "2 In–O"}, "saddle": {"its_unstable_mode_moves_most": "H", "hydrogen": [{"nearest_O_Å": 1.204, "next_O_Å": 1.25, "between_those_O_Å": 2.46, "nearest_O's_metals": "In at 2.15 Å (6 O), In at 2.16 Å (6 O), In at 2.18 Å (5 O)", "Bader_charge_e": 0.6}], "atoms_within_3.5_Å_of_the_moving_H_xyz": "H 0.00 0.00 0.00; O -0.56 0.96 0.46; O 0.60 -1.00 -0.45; In -0.76 -2.02 0.71; In 1.19 1.21 1.68; In 0.24 2.06 -1.24; O 1.99 1.36 -0.28; O 0.40 -0.92 2.28; In -0.30 -1.01 -2.50; O -1.82 -1.81 -1.22; O -1.39 0.95 -2.33; In -2.42 1.70 1.29; In 2.45 -2.14 -0.91; O 1.95 -1.12 -2.65", "imaginary_wavenumber_cm⁻¹": 1023}, "end": {"hydrogen_is": "a hydroxyl", "hydrogen": [{"nearest_O_Å": 0.972, "next_O_Å": 2.18, "between_those_O_Å": 2.8, "nearest_O's_metals": "In at 2.13 Å (6 O), In at 2.21 Å (5 O), In at 2.29 Å (5 O)", "Bader_charge_e": 0.59}]}, "end_over_the_start_eV": {"r²SCAN": 0.92, "HSE06": 0.75, "DD-PBE0": 0.77, "HISS": 0.6}, "barrier_eV": {"r²SCAN": 1.28, "HSE06": 1.16, "DD-PBE0": 1.17, "HISS": 1.1}, "barrier's_range_across_methods": {"eV": 0.17, "percent_of_their_mean": 15}, "zero-point_change_eV": -0.06, "rates": {"100 °C": {"prefactor_THz": 33.0, "log10_of_the_rate_per_second": {"r²SCAN": -3.7, "HSE06": -2.1, "DD-PBE0": -2.3, "HISS": -1.4}, "range_in_decades": 2.3, "H's_rate_over_D's": 4.3}, "250 °C": {"prefactor_THz": 13.0, "log10_of_the_rate_per_second": {"r²SCAN": 0.8, "HSE06": 2.0, "DD-PBE0": 1.8, "HISS": 2.5}, "range_in_decades": 1.7, "H's_rate_over_D's": 2.6}, "400 °C": {"prefactor_THz": 8.1, "log10_of_the_rate_per_second": {"r²SCAN": 3.3, "HSE06": 4.2, "DD-PBE0": 4.1, "HISS": 4.6}, "range_in_decades": 1.3, "H's_rate_over_D's": 2.1}}}, {"hop": "the proton moves to another O", "saddles_on_the_way": 2, "H_moves_Å": [2.25], "film's_change": {"furthest_move": "In by 0.61 Å", "move_over_0.5_Å": "1 In and 1 O", "bonds_broken": "2 In–O", "bonds_made": "1 In–O"}, "saddle": {"its_unstable_mode_moves_most": "H", "hydrogen": [{"nearest_O_Å": 1.142, "next_O_Å": 1.24, "between_those_O_Å": 2.34, "nearest_O's_metals": "In at 2.07 Å (5 O), In at 2.11 Å (5 O), In at 2.33 Å (6 O)", "Bader_charge_e": 0.58}], "atoms_within_3.5_Å_of_the_moving_H_xyz": "H 0.00 0.00 0.00; O 0.26 -0.59 -0.94; O -0.35 0.21 1.17; In 1.21 -1.38 1.03; In -1.80 -0.75 -0.85; In 0.23 2.21 0.35; O -1.62 1.76 -0.78; O 2.27 1.71 0.77; O 0.93 2.30 -1.66; In 1.75 -1.32 -2.25; In -2.36 0.18 2.12; O -3.15 -0.95 0.63; O 1.78 -2.80 -0.60; O -0.13 -3.02 1.66; O -1.52 -2.91 -1.13", "imaginary_wavenumber_cm⁻¹": 771}, "end": {"hydrogen_is": "a hydroxyl", "hydrogen": [{"nearest_O_Å": 0.984, "next_O_Å": 1.54, "between_those_O_Å": 2.47, "nearest_O's_metals": "In at 2.20 Å (5 O), In at 2.31 Å (6 O), In at 2.37 Å (6 O)", "Bader_charge_e": 0.56}]}, "end_over_the_start_eV": {"r²SCAN": 1.48, "HSE06": 1.31, "DD-PBE0": 1.33, "HISS": 1.2}, "barrier_eV": {"r²SCAN": 1.69, "HSE06": 1.57, "DD-PBE0": 1.59, "HISS": 1.52}, "barrier's_range_across_methods": {"eV": 0.17, "percent_of_their_mean": 11}, "zero-point_change_eV": -0.06, "rates": {"100 °C": {"prefactor_THz": 130.0, "log10_of_the_rate_per_second": {"r²SCAN": -8.7, "HSE06": -7.1, "DD-PBE0": -7.4, "HISS": -6.4}, "range_in_decades": 2.3, "H's_rate_over_D's": 3.1}, "250 °C": {"prefactor_THz": 71.0, "log10_of_the_rate_per_second": {"r²SCAN": -2.4, "HSE06": -1.3, "DD-PBE0": -1.5, "HISS": -0.8}, "range_in_decades": 1.6, "H's_rate_over_D's": 2.3}, "400 °C": {"prefactor_THz": 52.0, "log10_of_the_rate_per_second": {"r²SCAN": 1.1, "HSE06": 2.0, "DD-PBE0": 1.8, "HISS": 2.3}, "range_in_decades": 1.3, "H's_rate_over_D's": 1.9}}}, {"hop": "the proton moves to another O", "saddles_on_the_way": 2, "at_the_highest": "H turns on its O", "H_moves_Å": [3.36], "film's_change": {"furthest_move": "In by 0.97 Å", "move_over_0.5_Å": "2 In and 2 O", "bonds_broken": "4 In–O", "bonds_made": "4 In–O"}, "saddle": {"its_unstable_mode_moves_most": "H", "hydrogen": [{"nearest_O_Å": 0.976, "next_O_Å": 2.22, "between_those_O_Å": 2.95, "nearest_O's_metals": "In at 2.13 Å (5 O), In at 2.26 Å (5 O), In at 2.41 Å (7 O)", "Bader_charge_e": 0.54}], "atoms_within_3.5_Å_of_the_moving_H_xyz": "H 0.00 0.00 0.00; O -0.92 -0.17 -0.27; In -0.44 -1.68 1.35; In -0.57 1.55 -1.46; O 1.25 1.83 -0.21; O 1.13 -0.52 1.96; In 2.53 0.19 0.59; O 2.16 -1.28 -0.90; O -0.25 -0.02 -2.89; O -0.63 -2.91 -0.31; In -1.35 -1.76 -2.03; O -1.33 2.19 1.82; O -1.80 -0.69 2.53; In 0.64 2.72 1.66", "imaginary_wavenumber_cm⁻¹": 362}, "end": {"hydrogen_is": "a hydroxyl", "hydrogen": [{"nearest_O_Å": 1.017, "next_O_Å": 1.64, "between_those_O_Å": 2.65, "nearest_O's_metals": "In at 2.10 Å (5 O), In at 2.18 Å (5 O), In at 2.28 Å (7 O)", "Bader_charge_e": 0.59}]}, "end_over_the_start_eV": {"r²SCAN": 1.32, "HSE06": 1.22, "DD-PBE0": 1.24, "HISS": 1.17}, "barrier_eV": {"r²SCAN": 1.7, "HSE06": 1.63, "DD-PBE0": 1.64, "HISS": 1.58}, "barrier's_range_across_methods": {"eV": 0.12, "percent_of_their_mean": 7}, "zero-point_change_eV": 0.0, "rates": {"100 °C": {"prefactor_THz": 100.0, "log10_of_the_rate_per_second": {"r²SCAN": -9.0, "HSE06": -8.0, "DD-PBE0": -8.2, "HISS": -7.4}, "range_in_decades": 1.6, "H's_rate_over_D's": 1.1}, "250 °C": {"prefactor_THz": 140.0, "log10_of_the_rate_per_second": {"r²SCAN": -2.3, "HSE06": -1.6, "DD-PBE0": -1.7, "HISS": -1.1}, "range_in_decades": 1.1, "H's_rate_over_D's": 1.1}, "400 °C": {"prefactor_THz": 160.0, "log10_of_the_rate_per_second": {"r²SCAN": 1.5, "HSE06": 2.0, "DD-PBE0": 1.9, "HISS": 2.3}, "range_in_decades": 0.9, "H's_rate_over_D's": 1.1}}, "notes": ["At the saddle, relaxing in HSE06 led to another structure, with a move of 0.6 Å, so that has no value."]}], "notes": ["It also shifts to and from a neighbouring place, over less than 0.2 eV and with too low a barrier back to count as a hop.", "At the start, relaxing in HSE06 led to another structure, with a move of 0.5 Å, so that has no value."]}, {"charge": "−1", "start": {"hydrogen_is": "H on metal", "hydrogen": [{"nearest_O_Å": 2.46, "its_metals": "In at 1.85 Å (5 O), In at 1.97 Å (5 O)", "Bader_charge_e": -0.46}]}, "search": "22 relaxations at neighbouring places, 11 NEBs and 15 saddles", "ionising": "It can give electrons to the conduction band, as it becomes a hydroxyl. In r²SCAN the lowest such way found has its top 0.65 eV over the start. That is only an upper bound, and has no rate, since the band lies well over its true edge at this k-point.", "hops": [{"hop": "H moves among the metals", "saddles_on_the_way": 2, "H_moves_Å": [2.72], "film's_change": {"furthest_move": "In by 0.66 Å", "move_over_0.5_Å": "1 In and 2 O", "bonds_broken": "5 In–O", "bonds_made": "4 In–O"}, "saddle": {"its_unstable_mode_moves_most": "H", "hydrogen": [{"nearest_O_Å": 2.374, "its_metals": "In at 2.11 Å (5 O), In at 2.33 Å (4 O)", "Bader_charge_e": -0.48}], "atoms_within_3.5_Å_of_the_moving_H_xyz": "H 0.00 0.00 0.00; In 1.37 -1.16 -1.12; In -1.36 1.12 1.53; O 0.36 0.17 2.34; O 0.10 -0.12 -2.42; O -2.52 -0.09 0.19; O 2.28 0.98 -0.70; In 0.73 1.95 -1.74; In -2.09 0.18 -1.83; In 1.95 1.41 1.56; O 1.88 -2.24 0.52; In 0.35 -2.14 2.12; O -1.40 2.24 -1.65; O 0.55 2.92 1.17; O -0.60 -3.12 -0.97; O -1.73 -2.08 2.00; In -2.45 -2.31 0.09", "imaginary_wavenumber_cm⁻¹": 292}, "end": {"hydrogen_is": "H on metal", "hydrogen": [{"nearest_O_Å": 2.531, "its_metals": "In at 1.94 Å (5 O), In at 2.05 Å (5 O)", "Bader_charge_e": -0.47}]}, "end_over_the_start_eV": {"r²SCAN": 0.18, "HSE06": 0.22, "DD-PBE0": 0.21, "HISS": 0.27, "HSE06, relaxed": 0.23}, "barrier_eV": {"r²SCAN": 0.55, "HSE06": 0.64, "DD-PBE0": 0.63, "HISS": 0.82, "HSE06, relaxed": 0.67}, "barrier's_range_across_methods": {"eV": 0.26, "percent_of_their_mean": 40}, "zero-point_change_eV": -0.1, "rates": {"100 °C": {"prefactor_THz": 1200.0, "log10_of_the_rate_per_second": {"HSE06": 6.4, "DD-PBE0": 6.6, "HISS": 4.0, "HSE06, relaxed": 6.0}, "range_in_decades": 2.6, "H's_rate_over_D's": 1.9}, "250 °C": {"prefactor_THz": 750.0, "log10_of_the_rate_per_second": {"HSE06": 8.7, "DD-PBE0": 8.8, "HISS": 7.0, "HSE06, relaxed": 8.4}, "range_in_decades": 1.8, "H's_rate_over_D's": 1.6}, "400 °C": {"prefactor_THz": 600.0, "log10_of_the_rate_per_second": {"HSE06": 10.0, "DD-PBE0": 10.1, "HISS": 8.6, "HSE06, relaxed": 9.7}, "range_in_decades": 1.4, "H's_rate_over_D's": 1.4}}, "notes": ["At the saddle, in r²SCAN, the highest filled level lies over the conduction edge or within 0.3 eV of it, so in a larger cell the band may take its electrons."]}, {"hop": "H moves among the metals", "saddles_on_the_way": 2, "H_moves_Å": [3.2], "film's_change": {"furthest_move": "O by 1.33 Å", "move_over_0.5_Å": "5 O and 1 In", "bonds_broken": "6 In–O", "bonds_made": "7 In–O"}, "saddle": {"its_unstable_mode_moves_most": "H", "hydrogen": [{"nearest_O_Å": 2.208, "its_metals": "In at 1.86 Å (5 O), In at 2.34 Å (5 O)", "Bader_charge_e": -0.39}], "atoms_within_3.5_Å_of_the_moving_H_xyz": "H 0.00 0.00 0.00; In -0.45 -1.47 1.05; O 2.00 0.66 0.67; In -0.43 1.63 -1.62; O -0.51 -0.43 -2.33; O -2.34 -0.45 0.87; O 1.65 1.33 -1.96; O -0.45 0.12 2.91; In 1.66 -0.70 -2.33; O -0.98 -2.90 -0.47; In 1.28 1.23 2.62; O 1.38 -2.46 1.59; In 2.95 -1.15 0.98; In -2.28 1.08 2.29; O -2.60 1.53 -1.68", "imaginary_wavenumber_cm⁻¹": 166}, "end": {"hydrogen_is": "H on metal", "hydrogen": [{"nearest_O_Å": 2.559, "its_metals": "In at 1.93 Å (5 O), In at 2.04 Å (5 O)", "Bader_charge_e": -0.45}]}, "end_over_the_start_eV": {"r²SCAN": 0.1, "HSE06": 0.1, "DD-PBE0": 0.1, "HISS": 0.11, "HSE06, relaxed": 0.12}, "barrier_eV": {"r²SCAN": 0.94, "HSE06": 0.81, "DD-PBE0": 0.83, "HISS": 0.74, "HSE06, relaxed": 0.85}, "barrier's_range_across_methods": {"eV": 0.2, "percent_of_their_mean": 24}, "zero-point_change_eV": 0.01, "rates": {"100 °C": {"prefactor_THz": 6.0, "log10_of_the_rate_per_second": {"HSE06": 1.8, "DD-PBE0": 1.6, "HISS": 2.7, "HSE06, relaxed": 1.3}, "range_in_decades": 1.4, "H's_rate_over_D's": 1.5}, "250 °C": {"prefactor_THz": 5.8, "log10_of_the_rate_per_second": {"HSE06": 4.9, "DD-PBE0": 4.8, "HISS": 5.6, "HSE06, relaxed": 4.6}, "range_in_decades": 1.0, "H's_rate_over_D's": 1.3}, "400 °C": {"prefactor_THz": 5.7, "log10_of_the_rate_per_second": {"HSE06": 6.7, "DD-PBE0": 6.6, "HISS": 7.2, "HSE06, relaxed": 6.4}, "range_in_decades": 0.8, "H's_rate_over_D's": 1.2}}, "notes": ["At the saddle, in r²SCAN, the highest filled level lies over the conduction edge or within 0.3 eV of it, so in a larger cell the band may take its electrons."]}]}], "note_on_the_runs": "A run of rough relaxations has up to four, with the time of all and the steps of the longest.", "run_times": ["rough r²SCAN relaxations of a search, in our DFT code, 14 runs (151 atoms): 211 to 1,835 s each on 4 vCPUs (AMD EPYC, Intel Xeon).", "rough r²SCAN bands, with their saddles and descents, in our DFT code, 81 runs (151 atoms): 108 to 5,240 s each on 4 vCPUs (AMD EPYC, Intel Xeon).", "r²SCAN saddle search and single point, in our DFT code, 11 runs (151 atoms): 167 to 1,076 s each on 8 vCPUs (AMD EPYC, AMD EPYC 9755, Intel Xeon).", "a rough r²SCAN saddle and its descents, in our DFT code, 2 runs (151 atoms): 255 to 279 s each on 4 vCPUs (Intel Xeon).", "single points in HSE06, DD-PBE0, HISS, with the search for lower states, in our DFT code, 16 runs (151 atoms): 34 to 96 s each on one H100.", "HSE06 saddle search and single point, in our DFT code, 8 runs (151 atoms): 25 to 49 s each on one H100.", "r²SCAN relaxation and single point, in our DFT code, 8 runs (151 atoms): 109 to 601 s each on 8 vCPUs (AMD EPYC, Intel Xeon).", "HSE06 relaxation and single point, in our DFT code, 8 runs (151 atoms): 20 to 28 s each on one H100.", "the whole cell's rough r²SCAN force constants, by finite differences, in our DFT code, 11 runs (151 atoms): 144 to 230 s each on one H100.", "single points in r²SCAN, HSE06, DD-PBE0, HISS, with the search for lower states, in our DFT code, 2 runs (151 atoms): 36 to 39 s each on one H100."]}